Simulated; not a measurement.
{"formula": "RbCrS2", "space_group": "R-3m", "property": "magnetic ground state among collinear orders", "method": {"name": "r²SCAN", "program": "dft", "known_error": "On insulators without a U in our tests, it told rightly whether a magnet has a net moment or is an antiferromagnet in 124 of 135, missed measured ordered moments by 0.4 μB on average, and gave an order to 9 of 22 that really have none. Its competing phases and elements may have used any of our builds. Put on one zero, their energies agreed within 0.13 meV per atom in nine of ten, but about one magnetic run in fifty ended in another state."}, "notes": ["The moments are spins alone, and a site's is that within a sphere whose radius is about 0.4 of its atom's shortest bond."], "caution": "Some of these results are doubtful; see the notes after them.", "values": {"magnetic_order": "ferromagnetic", "kind_of_order_is_decided_in_this_method": false, "net_moment_μB_per_formula_unit": 3.0, "magnetisation_T": 0.4, "site_moments_μB": {"Cr": 2.86, "S": -0.08}, "list_of_orders": [{"order": "spins opposed in none of the Cr–Cr pairs at 3.68 Å, none at 6.37 Å and all at 7.69 Å", "energy_meV_per_magnetic_atom": -0.4}, {"order": "spins opposed in none of the Cr–Cr pairs at 3.68 Å, none at 6.37 Å and half at 7.69 Å", "energy_meV_per_magnetic_atom": -0.1}, {"order": "parallel spins", "energy_meV_per_magnetic_atom": 0}, {"order": "spins opposed in 1/3 of the Cr–Cr pairs at 3.68 Å, 2/3 at 6.37 Å and 1/6 at 7.69 Å", "energy_meV_per_magnetic_atom": 18.1}]}, "structure": {"cell": {"a": 3.675, "c": 22.179}, "sites": [["Rb", "3a", 0, 0, 0], ["Cr", "3b", 0, 0, 0.5], ["S", "6c", 0, 0, 0.2231]], "relaxed_in": "r²SCAN", "starting_structure": "a calculated one from the Alexandria database"}, "ground_state": {"method": "r²SCAN", "program": "dft", "energy_above_hull_meV_per_atom": 0}, "notes_on_the_results": {"notes": ["By their coarse meshes of k-points, the list's energies can be several meV off.", "The magnetic order is undecided, since the lowest states are too close to rank with confidence. One of them has opposed spins and no net moment, and the values are for another.", "No state is clearly lower than this one, of those found from eight collinear starts. The list's distances and energies, per Cr, are from rougher runs with fewer k-points, on the structure relaxed from parallel spins. With the full k-points, and relaxed only where that promised a gain, the best other state lies 0.2 meV per Cr lower. That is so slight that parallel spins are shown by convention. The gap depends on the order: in r²SCAN and on the same k-points, another state, with opposed spins and no net moment, has a gap that is 0.14 eV wider. The list leaves out further states, from +42 up.", "Without a U, the gap in r²SCAN of a compound with moments on an open d shell can be several times too narrow."]}}